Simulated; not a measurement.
{"title": "A matched pair for the selective deposition of Al₂O₃: AlEt₃, with no inhibitor, on Cu(111) and on SiO₂", "precursor": "AlEt₃ [triethylaluminium]", "series": ["Selective deposition: AlEt₃ [triethylaluminium], with no inhibitor, on two surfaces. The first is each member in turn, and the second is amorphous SiO₂ with 4.1 OH per nm²", "Selective deposition: each precursor, with no inhibitor, on two surfaces. The first is bare Cu(111), and the second is amorphous SiO₂ with 4.1 OH per nm²"], "method": "Plane-wave PAW DFT, on periodic slabs. Learned potentials quenched any glass and proposed the poses and paths, and r²SCAN+rVV10 refined the lowest, so it gives the structures, bond lengths and charges. The other functionals' energies are single points on those structures, with hybrids only where the slab has a gap. A lower pose or path may exist, and only a few sorts of first reaction were searched.", "known_errors": "Such calculations failed our test of whether they predict a measured selectivity. A kinetic rule, which we fixed beforehand, turned their energies into a call of growth on one surface, on the other, or with no selectivity. It was right for 22 of 50 published cases (44%), where always saying “no selectivity” is right for 25. Of the 25 selective cases it got 6 and had 3 backwards, and it called 9 of the other 25 selective. Where all the functionals agreed it was right for 19 of 38. On 24 further cases it got 11, as does that same guess. This tests the slabs, the energies and that rule together, and says nothing of any one energy's accuracy. The simpler comparisons of rates that are given here weren't tested themselves, and neither they nor the methods' agreement should be read as a forecast of whether or where a film grows. Each surface is one small, ideal patch, which is taken to stay as it is. A rate is that of the most reactive site that was found, however scarce, so a face with few such sites can seem as reactive as one with many. Steps, grain boundaries, dirt, later reactions, the precursor's decomposition in the gas and the growth of nuclei are left out, so a ratio of first steps' rates isn't a film's selectivity. This method's transition states missed our check against measurements: r²SCAN+rVV10 put 18 of 19, mostly of small molecules on silicon and metals, lower against the gas than experiments do, and was off by 0.38 eV on average (76% of their mean size, or 3.7 decades in a rate at 250 °C), and rev-vdW-DF2 by 0.30 eV (59%). A second check judged r²SCAN+rVV10's mean errors by pass marks that we fixed beforehand. Its measurements are mostly of small molecules, and its desorptions mostly of weakly bound ones, near 200 K. The 55 free-energy barriers to desorption from metals were 22% off, mostly too high, which passes, but is no better than guessing one value for all (rev-vdW-DF2 was 30% off, mostly too low, and misses). Without Au and Ag r²SCAN+rVV10's error is 32%, which would miss. The 31 on bare oxides and graphite were 18% off, which passes (rev-vdW-DF2 was 29% off, and misses). The 20 prefactors of desorption were 1.5 decades off, mostly too high, which only just passes, but is no better than guessing one value for all. The 16 free-energy barriers to a first reaction on metals were 26% off, mostly too low, which misses (rev-vdW-DF2 was 26% off, mostly too low, and misses). The 14 free-energy barriers to a layer's decomposition on metals were 51% off, mostly too high, which misses, and is no better than guessing one value for all (rev-vdW-DF2 was 50% off, and misses). The worst was four times too high, in a perfect layer that left its fragments no free site, and 3 more layers gave no value. The 10 chances that a precursor reacts at a collision were 4.2 decades off, too high in 8, which misses, and is no better than guessing one value for all (rev-vdW-DF2 was 4.0 decades off, too high in 8, and misses). About half of those references are our estimates from the dose that saturates a face, whereas the calculation is for its best site. The 12 chances that H₂ or CH₄ reacts at a collision with a metal were 1.6 decades off, too high in 12, which passes (rev-vdW-DF2 was 1.0 decades off, too high in 10, and passes). The 43 full layers' densities were 27% off, which misses. On metals the outcome was right for 42 of 43 molecules that react on heating, and 18 of 27 that leave whole, which misses. Another 5 of its slowest cases hadn't ended. No rate was checked for a precursor of Mo, Ru or Hf, on a native oxide, or for any precursor on a layer. The SiO₂ slab isn't in its lowest form. The values here count from the slab as it was prepared, unless they say otherwise.", "definitions": "Energies are electronic ones, in eV, with no zero-point term. A binding energy, a top and a reaction energy count from the surface and the molecule apart, and are negative where they lie lower. A reaction's top is its highest saddle, or what stands in for one, and its products may lie higher still. Its barrier is that top above the whole molecule's bound state, as it's given. No barrier was searched between that state and the gas or a path's start, so the desorption barrier is taken as the binding's size. A reaction's values are those of the site where its path was followed, and its product may lie lower at another. A table of the fastest reaction's rates takes each method's own fastest at each temperature. A star marks what is bound to the surface, and ·H a molecule or ligand that has taken up a hydrogen.", "rates": {"about": "Rates are by transition-state theory, from each named method's energies on r²SCAN+rVV10's structures, with a value for each temperature. The spread is the range of the methods' logarithms. rev-vdW-DF2 and optB88-vdW are close kin, so their agreement shows little. Gases are ideal, with their translation, rigid rotation, symmetry number and spin. Calculated vibrations are r²SCAN+rVV10's harmonic ones, of the whole molecule and of the surface's light atoms that it engages. A small imaginary one counts as real, and any under 50 cm⁻¹ is raised to that. Every site is taken to cover 0.2 nm², to match the calculated one, to ignore its neighbours and to trap each molecule that strikes it while it's empty. Desorption follows from that by detailed balance. “At once” marks a constant over kT/h, about 10¹³ s⁻¹, where this theory fails and no spread is given. A reaction's rate is how fast an unreacted site is converted for good, if that were its only reaction. A product can fall back until its by-product leaves, or until a further step uses it up, which is assumed to take a second. Only the time that a site spends unreacted is counted, so a rate can exceed that step's. An H atom that splits off an arriving molecule on a metal is assumed not to return. The rate includes the wait for a molecule, so it can't exceed the collisions, and methods that all reach that limit may still differ on the barrier. Tunnelling, other conformers and a weakly bound molecule's free gliding are left out, so the spread isn't the whole error. These are single steps on an ideal face, and not rates of growth.", "celsius": [150, 250, 350], "pressures_Pa": {"precursor": 10}}, "surfaces": {"Cu(111)": {"is": "bare Cu(111)", "work_function_eV": {"r²SCAN+rVV10": 4.93}}, "SiO₂": {"is": "amorphous SiO₂ with 4.1 OH per nm²", "note": "This is one patch of 1.5 nm² of one glass, whose sites differ from each other and from other patches'. It has strained small rings, and hollows about 5 Å deep.", "slab's_band_edges_from_the_vacuum_eV": {"r²SCAN+rVV10": {"highest_filled": -8.15, "lowest_empty": -1.93}, "HSE06-D3(BJ)": {"highest_filled": -9.09, "lowest_empty": -1.75}}}}, "precursor_on_the_clean_surfaces": {"Cu(111)": {"cell": "0.88 nm², 64 atoms before the gas, 4×4 k-points and 510 eV", "doubts": ["Some of these results are doubtful; see the notes after them."], "whole_molecule": {"held_by": "3 bonds between its Al and the face's Cu and 1 bond between its C and the face's Cu", "shortest_distances_Å": {"its Al to the face's Cu": 2.53, "its C to the face's Cu": 2.18}, "its_most_stretched_bond": "Al–C, by 11%", "binding_energy_eV": {"r²SCAN+rVV10": -1.45, "rev-vdW-DF2": -1.02, "optB88-vdW": -1.1, "spread": "0.43 eV (30%)"}, "vibrations": "calculated", "desorption": {"log10_prefactor_per_second_at_250_C": 18.4, "log10_rate_constant_per_second": {"r²SCAN+rVV10": [1.6, 4.8, 7.0], "rev-vdW-DF2": [6.7, 9.0, 10.5], "optB88-vdW": [5.8, 8.2, 9.8], "spread": [5.1, 4.2, 3.5]}}}, "fastest_reaction_by_r²SCAN+rVV10_at_250_C": {"equation": "AlEt₃ → C₆H₁₄Al* + H*, by C–H scission", "doubts": ["Some of these results are doubtful; see the notes after them."], "sort": "scission of one of its C–H bonds", "lengths_at_its_top_Å": {"C–H, parting": 2.58}, "bader_charge_of_the_gas's_atoms_at_its_end_e": -0.46, "barrier_eV": {"r²SCAN+rVV10": 0.97, "rev-vdW-DF2": 0.94, "optB88-vdW": 0.93, "spread": "0.04 eV (4%)"}, "top_eV": {"r²SCAN+rVV10": -0.47, "rev-vdW-DF2": -0.08, "optB88-vdW": -0.17, "spread": "0.39 eV (83%)"}, "reaction_energy_eV": {"r²SCAN+rVV10": -1.15, "rev-vdW-DF2": -0.59, "optB88-vdW": -0.58, "spread": "0.57 eV (50%)"}, "vibrations": "calculated", "log10_prefactor_per_second_at_250_C": 13.3, "notes_on_the_results": {"doubts": ["By r²SCAN+rVV10 at 250 °C its H could return within a second, so its rate holds only if that H is carried off.", "On its path the molecule comes near its periodic image, so the values include that contact.", "Its reaction energy is that of a lower form of the product, to which no way was calculated."]}}, "log10_rate_of_the_fastest_reaction_per_site_per_second": {"r²SCAN+rVV10": [3.3, 4.2, 3.7], "rev-vdW-DF2": [1.5, 1.0, 0.7], "optB88-vdW": [2.5, 1.8, 1.4], "spread": [1.8, 3.2, 3.0]}, "other_reactions": [{"equation": "AlEt₃ → AlEt₂* + Et*", "doubts": ["Some of these results are doubtful; see the notes after them."], "r²SCAN+rVV10": {"top_eV": -1.3, "reaction_energy_eV": -1.42}, "notes_on_the_results": {"doubts": ["At 250 °C its product mostly falls back.", "On its path the molecule comes near its periodic image, so the values include that contact."]}}], "notes_on_the_results": {"doubts": ["The bound molecule comes within 2.8 Å of its periodic image, so its energy includes that contact."]}}, "SiO₂": {"cell": "1.45 nm², 101 atoms before the gas, 1×1 k-points and 540 eV", "whole_molecule": {"held_by": "1 bond between its Al and the face's O", "shortest_distances_Å": {"its Al to the face's O": 1.97}, "bader_charge_of_the_bound_molecule_e": 0.06, "binding_energy_eV": {"r²SCAN+rVV10": -1.25, "rev-vdW-DF2": -1.03, "optB88-vdW": -1.23, "HSE06-D3(BJ)": -1.24, "ωB97M-V": -1.19, "spread": "0.22 eV (18%)"}, "vibrations": "calculated", "desorption": {"log10_prefactor_per_second_at_250_C": 19.8, "log10_rate_constant_per_second": {"r²SCAN+rVV10": [6.0, 8.6, 10.4], "rev-vdW-DF2": [8.5, 10.7, 12.1], "optB88-vdW": [6.2, 8.8, 10.6], "HSE06-D3(BJ)": [6.1, 8.7, 10.5], "ωB97M-V": [6.7, 9.2, 10.9], "spread": [2.5, 2.1, 1.7]}}}, "fastest_reaction_by_r²SCAN+rVV10_at_250_C": {"equation": "O–H* + AlEt₃ → O–AlEt₂* + C₂H₆", "sort": "exchange of its Et with the face's O–H", "lengths_at_its_top_Å": {"O–H, parting": 1.13, "Al–C, parting": 2.09, "H–C, forming": 1.54, "Al–O, forming": 2.93}, "barrier_eV": {"r²SCAN+rVV10": 0.23, "rev-vdW-DF2": 0.15, "optB88-vdW": 0.12, "HSE06-D3(BJ)": 0.23, "ωB97M-V": 0.31, "spread": "0.19 eV (83%)"}, "top_eV": {"r²SCAN+rVV10": -1.02, "rev-vdW-DF2": -0.88, "optB88-vdW": -1.11, "HSE06-D3(BJ)": -1.01, "ωB97M-V": -0.88, "spread": "0.23 eV (23%)"}, "reaction_energy_with_the_by_product_in_the_gas_eV": {"r²SCAN+rVV10": -2.68, "rev-vdW-DF2": -2.56, "optB88-vdW": -2.77, "HSE06-D3(BJ)": -2.71, "ωB97M-V": -2.66, "spread": "0.21 eV (8%)"}, "the_same_with_the_product_settled_to_a_lower_form_which_the_rates_do_not_use_eV": {"r²SCAN+rVV10": -2.95, "rev-vdW-DF2": -2.71, "optB88-vdW": -2.92, "HSE06-D3(BJ)": -2.88, "ωB97M-V": -2.91, "spread": "0.24 eV (8%)"}, "desorption_barrier_of_the_by_product_eV": {"r²SCAN+rVV10": 0.27, "rev-vdW-DF2": 0.23, "optB88-vdW": 0.3, "HSE06-D3(BJ)": 0.27, "ωB97M-V": 0.26, "spread": "0.07 eV (26%)"}, "vibrations": "calculated", "log10_prefactor_per_second_at_250_C": 13.3}, "log10_rate_of_the_fastest_reaction_per_site_per_second": {"r²SCAN+rVV10": [4.4, 4.3, 4.3], "rev-vdW-DF2": [4.4, 4.3, 4.2], "optB88-vdW": [4.4, 4.3, 4.3], "HSE06-D3(BJ)": [4.4, 4.3, 4.3], "ωB97M-V": [4.4, 4.3, 4.2], "spread": [0.0, 0.0, 0.1]}}}, "comparison": {"about": "These are calculated steps on ideal slabs, and no forecast of whether or where a film grows, even where the methods agree. A rule that we built on such steps called 22 of 50 published cases of selective deposition rightly (44%), where always saying “no selectivity” gets 25. What follows comes from the same states as the rates above. The precursor's uptake is how often an empty site gains it for at least a second. Where the bound molecule stays that long, every collision is assumed to count, less any that a calculated saddle before that state turns back. Otherwise it's the collisions times the chance of its likeliest reaction that leaves its central atom there. It has a range where a product can fall back or carry that atom off, or where the whole molecule, if it ignored its neighbours, would fill most sites but leaves within a second, as the further step that uses that state up takes a second or no time. Where r²SCAN+rVV10 has a by-product leave within that second, its calculated exit is the further step, and gives no range.", "log10_of_the_precursor's_uptake_on_Cu(111)_over_that_on_SiO₂": {"r²SCAN+rVV10": [0.0, -0.1, -0.5], "rev-vdW-DF2": ["-2.9 to 0.0", "-3.3 to 0.0", "-3.5 to 0.0"], "optB88-vdW": ["-1.9 to 0.0", "-2.5 to 0.0", "-2.9 to 0.0"], "spread": [2.9, 3.2, 3.0]}, "at_250_C": "By r²SCAN+rVV10, on Cu(111) the precursor is taken up by reacting (AlEt₃ → C₆H₁₄Al* + H*, by C–H scission), at about 10^4 s⁻¹. On Cu(111) that holds only if the H that it loses doesn't return. On SiO₂ the precursor is taken up by reacting (O–H* + AlEt₃ → O–AlEt₂* + C₂H₆), at about 10^4 s⁻¹. Its calculated uptake is within tenfold on the two by r²SCAN+rVV10, but left undecided between the two by rev-vdW-DF2 and optB88-vdW. It's over 1 s⁻¹ on both by all 3 methods."}, "run_times": {"about": "Measured hours of all the calculations that this pair draws on, most of which other records share. A card is a GPU.", "programs": ["dft", "dft", "PET-MAD-S 1.6.0", "simple-dftd3 1.7"], "r²SCAN+rVV10": {"core_hours": 611.02}, "rev-vdW-DF2": {"core_hours": 21.9}, "optB88-vdW": {"core_hours": 32.17}, "HSE06-D3(BJ)": {"core_hours": 8.05}, "ωB97M-V": {"core_hours": 35.53, "card_hours": 0.01}, "searches, and other runs": {"core_hours": 90.58, "card_hours": 0.04}}}